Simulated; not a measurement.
{"formula": "Zr2Bi", "space_group": "I4/mmm", "property": "orbital make-up of the electronic states", "method": {"name": "r²SCAN, with Löwdin's projections of the states", "program": "our DFT code", "known_error": "In our tests on 61 crystals, our DFT code and VASP agreed within 0.05 eV on a centre and 1 point on a share nine times in ten, but another choice of orbitals often changes a share by 10 to 60% of itself, and typically moves a centre by 0.1 eV, or by 0.3 for an early metal's d and 0.7 for a metal's p."}, "notes": ["Our DFT code projects the states on free atoms' orbitals, made orthogonal by Löwdin's method, and our own script averages over energy, so counts and shares are approximate.", "A shell's centre is the mean energy of the middle 80% of its filled states, over all its element's atoms, and its marks are the means around their 10% and 90% points. Its count includes its share of the bonds, so a formally empty shell has one too.", "Energies are from the Fermi level, and states are counted down to −17 eV. A shell may have gaps between its marks, so its centre is a mean and needn't be a level. Weight in a distant band can pull a mark far out, and the centre too.", "Densities of states are of both spins, and are converged to about 5%, except beside narrow peaks and in dips. Those at the Fermi level are averaged over about 0.1 eV, so beside a steep edge they take in its tail.", "The rest of the states lies in shells that aren't named, such as most elements' outer s, or in no orbital, as between the atoms. Most metals' empty p shells aren't projected on, so their neighbours' counts and shares take in part of that weight.", "These states are calculated without spin–orbit coupling, which would split Bi 6p."], "caution": "The crystal's structure or ground state is in some doubt; see the notes after the results.", "values": {"filled_shells": {"Zr 4d": {"electrons_per_atom": 3.2, "centre_eV": -1.7, "lower_mark_eV": -4.8, "upper_mark_eV": -0.3}, "Bi 6s": {"electrons_per_atom": 1.5, "centre_eV": -11.91, "lower_mark_eV": -12.3, "upper_mark_eV": -11.0}, "Bi 6p": {"electrons_per_atom": 3.6, "centre_eV": -3.68, "lower_mark_eV": -5.1, "upper_mark_eV": -2.4}}, "states_at_the_fermi_level_per_eV_per_atom": 0.64, "mean_states_per_eV_per_atom_in_ranges_from_the_fermi_level": {"−1.5 to 0 eV": 0.92, "−0.3 to 0 eV": 0.83, "0 to 0.3 eV": 0.59, "0 to 1.5 eV": 0.74}, "shares_at_the_fermi_level_percent": {"Zr 4d": 88, "Bi 6p": 5, "the rest": 7}, "states_at_the_fermi_level_per_eV_per_atom_of_its_element": {"Zr 4d": 0.85, "Bi 6s": 0.007, "Bi 6p": 0.09}}, "structure": {"cell": {"a": 4.198, "c": 16.24}, "sites": [["Zr", "4c", 0, 0.5, 0], ["Zr", "4e", 0, 0, 0.1761], ["Bi", "4e", 0, 0, 0.3608]], "relaxed_in": "r²SCAN", "starting_structure": "a calculated one from the Open Quantum Materials Database"}, "ground_state": {"method": "r²SCAN", "program": "our DFT code", "energy_above_hull_meV_per_atom": 0, "magnetic_order": "none"}, "notes_on_the_results": {"notes": ["Within 1.5 eV of the Fermi level the density of states, per eV and atom and averaged over about 0.1 eV, is highest (1.44) at −1.05 eV. It stays above half of that from −1.33 to −0.58 eV. Within 1.5 eV of the Fermi level it is lowest (0.51) at +0.30 eV.", "The remaining notes are on the crystal's structure and ground state.", "Learned potentials relaxed some other structures of this formula and put them higher, and DFT didn't calculate them, so one may still be lower."]}, "run_times": {"this_property": ["Our DFT code, r²SCAN single point with density of states (6 atoms, 9×9×9 k-mesh, 16×16×16 k-mesh for the density of states): 14 s on 16 vCPUs (AMD EPYC)."]}}